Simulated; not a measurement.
{"material": "amorphous SiO₂/largely crystalline HfO₂ with an oxide layer of 75% Mg and 25% V", "family": "dipole layers between amorphous silica and largely crystalline hafnia", "design": {"dopant": "V", "codopant": "Mg", "share": 75}, "added_cations_1e14_per_cm2": {"Mg": 5.44, "V": 1.81}, "method": "Learned potentials made this structure. NEP89 quenched the two films, and PET-MAD relaxed them, and then, with every mass set to 25 u, melted the middle of the stack at 5000 K, held it at 3200 K for 4.5 ps, cooled it to 1400 K in 9 ps and then to 100 K, and relaxed it. r²SCAN at 500 eV (PAW, Γ point, dipole correction) then relaxed it for up to 12 steps, towards 0.12 eV/Å. Atoms tagged 0 stayed where the potentials put them, and those tagged 2 moved as one body. The undoped stacks' and crystalline oxides' values were calculated beforehand in the DFT code, with the same PAW files. A threshold shift is the vacuum step of a blank, which is the same stack with a layer of HfO₂, less this stack's.", "check_against_measurements": "This method missed its check: for six elements, differences between mean shifts were 0.32 V off, where 0.25 was allowed and predicting no change gives 0.44. That supports a large change's direction, and not its size. The other quantities are unchecked. No measured shift was compared for V.", "limits": "There is no silicon channel, gate metal or fixed charge, and the layer was put at the interface by hand. The potentials have no explicit long-range electrostatics. PET-MAD's energies favour large dipoles more than r²SCAN's do, so it probably exaggerates differences between layers. The slab's free faces can set its gap. The melt's height is fixed by an assumed volume for each oxide, which the added thickness mostly repeats.", "note": "This is one small glass. Its step scatters from glass to glass by 0.6 to 1.2 V, depending on the layer, so only the mean of many is a prediction. A state's shares are as the DFT code divides it among the atoms, and another division would give other shares.", "zero_of_the_shifts": "The blank only adds HfO₂ to HfO₂, which should shift nothing, yet its vacuum step lies 0.26 ± 0.05 V from that of the stack with no layer, for an unknown cause. So the zero of these shifts is unsure by about that much, and those from the blank were mostly more negative than the measured ones.", "threshold_shift_of_all_cells_V": {"mean": -0.298, "standard_error": 0.081, "cells": 127, "mean_from_the_stack_with_no_layer": -0.029}, "r2SCAN": {"vacuum_step_hafnia_less_silica_eV": -1.485, "slab_gap_eV": 1.553, "highest_filled_state_shares": {"O": 0.95, "Si": 0.02, "Hf": 0.01, "Mg": 0.02, "V": 0.0}, "lowest_empty_state_shares": {"O": 0.23, "Si": 0.0, "Hf": 0.03, "Mg": 0.0, "V": 0.73}, "threshold_shift_V": -0.337, "largest_force_left_eV_per_angstrom": 0.093, "dopants": {"Mg": {"effective_coordination_number": 4.29, "oxygen_bond_angstrom": 2.014, "share_of_its_oxygens_on_Si": 0.48, "share_of_its_oxygens_on_Hf": 0.57}, "V": {"effective_coordination_number": 4.51, "oxygen_bond_angstrom": 1.782, "share_of_its_oxygens_on_Si": 0.0, "share_of_its_oxygens_on_Hf": 0.91}}, "Si_O_Si_bridges": 41, "oxygens_on_one_Si": 14, "O_O_bonds": 0}, "structure_from_the_learned_potentials": {"cell_angstrom": [10.5, 10.5, 28.0], "elements": "O O Si O O O O O O Si Si Si Si O O Si O Si O O O Si Si O O Si O O Si O O O O Si O Si Si O O Si O O O O O O O O Si O O O Si O O O O Si Si Si Si O Si Si O O O O O Si O O Hf O O Hf O Hf Hf O O O Hf Hf O O Hf O Hf O Hf O O O Hf O Hf O O O O O Hf O O O O O O O O O O O O O O O O Hf O O Hf Hf O O O Hf O O Hf Hf O O O Hf O O Hf Hf O Hf Hf Hf O Mg Mg O O O Mg O O V O O Mg V Mg O O Mg O", "tags": "1100100101001000111011101110101010011110011010010110010101100001001110102121212121212111222222121111122122221112111121111112112222112222122121221111111111111111111", "positions_angstrom": [[1.378, 0.498, 16.887], [4.498, 8.444, 9.866], [0.344, 5.976, 6.124], [9.718, 9.804, 5.313], [2.84, 2.296, 9.033], [4.152, 6.838, 7.811], [7.251, 0.693, 5.197], [8.985, 4.065, 10.995], [0.529, 8.757, 7.432], [7.612, 0.118, 11.084], [0.458, 9.596, 8.804], [3.5, 6.407, 6.384], [3.667, 4.951, 11.733], [6.832, 5.11, 6.674], [0.654, 3.058, 7.856], [5.507, 4.121, 6.543], [7.001, 10.282, 9.652], [9.494, 8.337, 11.03], [7.87, 5.546, 9.045], [6.113, 8.684, 7.817], [4.164, 1.742, 12.802], [4.327, 2.994, 9.343], [8.211, 5.468, 10.618], [4.323, 5.068, 5.928], [0.3, 8.612, 11.924], [1.585, 9.55, 11.461], [5.169, 1.951, 10.264], [5.189, 3.599, 8.051], [1.208, 2.076, 8.991], [5.562, 2.706, 5.671], [6.823, 5.565, 11.408], [8.28, 10.356, 7.401], [8.702, 1.308, 10.945], [6.818, 10.139, 8.084], [4.544, 0.043, 5.281], [1.632, 0.474, 15.167], [5.481, 1.851, 11.896], [5.214, 8.058, 12.549], [9.62, 9.107, 9.604], [5.759, 1.071, 5.834], [3.595, 9.379, 7.432], [3.408, 6.484, 11.283], [6.387, 0.474, 12.059], [9.48, 6.137, 7.054], [2.508, 7.13, 14.678], [8.721, 3.647, 7.405], [3.735, 7.748, 5.422], [1.67, 9.266, 9.834], [0.486, 8.895, 5.798], [0.508, 2.528, 10.405], [9.167, 6.777, 10.89], [1.92, 6.02, 6.602], [4.563, 8.34, 8.236], [9.98, 2.45, 12.9], [1.916, 9.595, 5.353], [4.076, 4.223, 10.371], [0.292, 7.362, 5.228], [4.126, 7.938, 11.362], [9.135, 2.464, 14.32], [8.717, 0.44, 5.929], [3.476, 9.358, 5.803], [0.119, 4.393, 5.646], [10.071, 3.192, 6.64], [9.637, 2.601, 11.295], [9.642, 1.796, 5.928], [0.574, 0.648, 8.428], [2.956, 8.874, 12.066], [1.501, 0.552, 11.851], [8.29, 3.883, 14.268], [8.234, 5.179, 7.542], [8.204, 9.17, 11.735], [5.866, 0.78, 7.43], [6.657, 6.036, 21.276], [8.42, 0.163, 17.004], [4.909, 7.15, 20.985], [6.508, 7.55, 16.346], [6.656, 4.664, 22.748], [6.913, 1.671, 16.355], [1.41, 3.373, 22.376], [7.434, 8.656, 14.99], [3.159, 4.664, 22.747], [6.67, 0.481, 19.168], [8.409, 8.623, 22.372], [3.218, 7.045, 16.648], [1.411, 9.878, 20.789], [3.149, 0.574, 19.181], [8.441, 4.518, 18.628], [3.174, 5.588, 19.167], [3.157, 6.036, 21.274], [3.158, 9.914, 22.748], [10.158, 0.79, 21.272], [10.158, 4.666, 22.749], [3.159, 2.223, 22.803], [6.659, 7.473, 22.801], [1.564, 9.917, 18.626], [1.41, 4.628, 20.792], [9.115, 5.68, 14.914], [1.664, 3.21, 17.603], [4.577, 5.066, 13.115], [2.119, 1.981, 14.676], [4.712, 8.042, 15.676], [8.407, 4.628, 20.793], [8.409, 3.372, 22.376], [10.066, 5.944, 19.172], [10.159, 2.225, 22.8], [3.158, 7.472, 22.798], [4.909, 1.901, 20.986], [10.159, 7.476, 22.8], [8.269, 7.663, 17.738], [10.079, 3.422, 18.926], [4.979, 6.251, 17.492], [8.407, 9.878, 20.788], [9.978, 2.551, 15.697], [10.32, 0.634, 19.077], [9.955, 7.537, 15.773], [1.283, 6.393, 17.348], [8.408, 7.152, 20.984], [0.391, 5.101, 14.448], [7.656, 3.023, 17.592], [8.148, 9.576, 18.609], [3.108, 8.705, 17.979], [6.236, 8.73, 18.1], [0.082, 2.049, 17.511], [6.658, 0.787, 21.275], [3.035, 10.193, 14.911], [3.32, 5.016, 15.948], [10.158, 9.916, 22.742], [1.41, 8.623, 22.372], [4.908, 9.874, 20.791], [1.41, 1.904, 20.985], [6.614, 4.8, 13.255], [1.272, 4.776, 18.667], [4.909, 4.626, 20.79], [6.659, 2.223, 22.802], [6.659, 9.914, 22.747], [4.909, 8.62, 22.374], [6.654, 5.517, 19.194], [8.408, 1.904, 20.984], [3.158, 0.787, 21.276], [2.298, 5.212, 14.293], [1.408, 7.153, 20.983], [4.882, 10.164, 18.465], [10.158, 6.038, 21.276], [4.909, 3.372, 22.374], [8.08, 6.414, 13.421], [3.71, 8.624, 14.02], [8.971, 9.93, 15.183], [6.452, 3.045, 12.365], [5.247, 0.623, 16.777], [6.602, 5.704, 15.392], [2.176, 2.125, 12.674], [10.435, 8.618, 18.339], [8.061, 1.258, 14.606], [10.021, 7.175, 17.412], [5.626, 2.784, 15.3], [4.93, 3.68, 18.068], [7.078, 8.096, 13.119], [4.926, 5.076, 18.854], [5.191, 4.473, 16.131], [0.251, 10.384, 14.65], [9.111, 5.431, 16.945], [4.118, 1.486, 14.827], [2.358, 4.235, 12.424]]}, "structure_after_r2SCAN": {"cell_angstrom": [10.5, 10.5, 28.0], "elements": "O O Si O O O O O O Si Si Si Si O O Si O Si O O O Si Si O O Si O O Si O O O O Si O Si Si O O Si O O O O O O O O Si O O O Si O O O O Si Si Si Si O Si Si O O O O O Si O O Hf O O Hf O Hf Hf O O O Hf Hf O O Hf O Hf O Hf O O O Hf O Hf O O O O O Hf O O O O O O O O O O O O O O O O Hf O O Hf Hf O O O Hf O O Hf Hf O O O Hf O O Hf Hf O Hf Hf Hf O Mg Mg O O O Mg O O V O O Mg V Mg O O Mg O", "tags": "1100100101001000111011101110101010011110011010010110010101100001001110102121212121212111222222121111122122221112111121111112112222112222122121221111111111111111111", "positions_angstrom": [[1.31, 0.712, 16.744], [4.492, 8.492, 9.849], [0.344, 5.976, 6.124], [9.718, 9.804, 5.313], [2.837, 2.29, 9.03], [4.152, 6.838, 7.811], [7.251, 0.693, 5.197], [8.962, 4.16, 10.932], [0.529, 8.757, 7.432], [7.604, 0.213, 11.055], [0.458, 9.596, 8.804], [3.5, 6.407, 6.384], [3.605, 5.008, 11.631], [6.832, 5.11, 6.674], [0.654, 3.058, 7.856], [5.507, 4.121, 6.543], [6.977, 10.301, 9.654], [9.471, 8.407, 11.024], [7.842, 5.605, 9.013], [6.113, 8.684, 7.817], [4.136, 1.827, 12.738], [4.315, 3.004, 9.318], [8.168, 5.553, 10.582], [4.323, 5.068, 5.928], [0.286, 8.655, 11.918], [1.561, 9.592, 11.426], [5.175, 1.987, 10.239], [5.189, 3.599, 8.051], [1.205, 2.077, 8.985], [5.562, 2.706, 5.671], [6.765, 5.645, 11.342], [8.28, 10.356, 7.401], [8.67, 1.411, 10.864], [6.818, 10.139, 8.084], [4.544, 0.043, 5.281], [1.557, 0.66, 15.032], [5.476, 1.94, 11.867], [5.174, 8.107, 12.506], [9.608, 9.162, 9.596], [5.759, 1.071, 5.834], [3.595, 9.379, 7.432], [3.341, 6.55, 11.212], [6.397, 0.572, 12.056], [9.48, 6.137, 7.054], [2.481, 7.315, 14.534], [8.721, 3.647, 7.405], [3.735, 7.748, 5.422], [1.666, 9.24, 9.818], [0.486, 8.895, 5.798], [0.496, 2.589, 10.374], [9.126, 6.858, 10.854], [1.92, 6.02, 6.602], [4.563, 8.34, 8.236], [9.941, 2.577, 12.823], [1.916, 9.595, 5.353], [4.06, 4.269, 10.3], [0.292, 7.362, 5.228], [4.088, 7.986, 11.324], [9.081, 2.66, 14.216], [8.717, 0.44, 5.929], [3.476, 9.358, 5.803], [0.119, 4.393, 5.646], [10.071, 3.192, 6.64], [9.607, 2.699, 11.223], [9.642, 1.796, 5.928], [0.574, 0.648, 8.428], [2.937, 8.941, 12.025], [1.482, 0.609, 11.754], [8.26, 4.087, 14.159], [8.234, 5.179, 7.542], [8.218, 9.289, 11.727], [5.866, 0.78, 7.43], [6.58, 6.3, 21.087], [8.341, 0.385, 16.854], [4.831, 7.413, 20.796], [6.44, 7.744, 16.221], [6.579, 4.926, 22.559], [6.851, 1.903, 16.222], [1.333, 3.636, 22.187], [7.369, 8.849, 14.882], [3.082, 4.927, 22.558], [6.581, 0.738, 18.969], [8.332, 8.886, 22.183], [3.145, 7.258, 16.49], [1.334, 10.141, 20.601], [3.077, 0.812, 18.994], [8.361, 4.778, 18.44], [3.097, 5.847, 18.977], [3.08, 6.3, 21.085], [3.081, 10.176, 22.559], [10.081, 1.053, 21.083], [10.081, 4.929, 22.56], [3.081, 2.486, 22.614], [6.581, 7.736, 22.612], [1.503, 10.132, 18.461], [1.333, 4.89, 20.604], [9.131, 5.896, 14.736], [1.635, 3.419, 17.495], [4.48, 5.153, 13.037], [2.055, 2.156, 14.547], [4.653, 8.286, 15.58], [8.329, 4.891, 20.604], [8.332, 3.636, 22.187], [9.988, 6.211, 18.988], [10.081, 2.488, 22.611], [3.08, 7.735, 22.61], [4.831, 2.164, 20.797], [10.081, 7.739, 22.611], [8.197, 7.877, 17.588], [9.999, 3.685, 18.733], [4.907, 6.461, 17.319], [8.33, 10.14, 20.599], [9.928, 2.774, 15.582], [10.243, 0.872, 18.916], [9.898, 7.766, 15.603], [1.2, 6.633, 17.183], [8.331, 7.415, 20.796], [0.381, 5.312, 14.226], [7.547, 3.291, 17.434], [8.058, 9.807, 18.446], [3.022, 8.922, 17.828], [6.16, 8.959, 17.956], [0.042, 2.276, 17.38], [6.581, 1.05, 21.087], [2.949, 10.358, 14.81], [3.219, 5.215, 15.828], [10.08, 10.179, 22.553], [1.332, 8.886, 22.183], [4.831, 10.138, 20.602], [1.333, 2.167, 20.796], [6.542, 4.936, 13.199], [1.196, 5.015, 18.487], [4.832, 4.888, 20.602], [6.582, 2.486, 22.613], [6.582, 10.177, 22.558], [4.832, 8.884, 22.186], [6.576, 5.773, 19.007], [8.331, 2.167, 20.796], [3.081, 1.05, 21.088], [2.294, 5.396, 14.119], [1.331, 7.416, 20.795], [4.799, 10.397, 18.275], [10.08, 6.301, 21.088], [4.832, 3.635, 22.185], [8.011, 6.587, 13.304], [3.69, 8.822, 13.925], [8.892, 10.141, 15.037], [6.412, 3.163, 12.314], [5.162, 0.848, 16.579], [6.485, 5.907, 15.245], [2.136, 2.223, 12.547], [10.364, 8.857, 18.159], [7.993, 1.474, 14.489], [9.951, 7.414, 17.251], [5.585, 3.022, 15.147], [4.843, 3.908, 17.928], [7.021, 8.254, 13.041], [4.844, 5.32, 18.69], [5.095, 4.676, 15.997], [0.17, 10.583, 14.524], [9.064, 5.649, 16.756], [4.06, 1.651, 14.765], [2.29, 4.3, 12.292]]}, "run_times": ["melt and quench of 2 cells with the learned potential PET-MAD, 64 runs (163 atoms): 3,228 to 6,364 s each on 4 vCPUs (AMD EPYC, Intel Xeon).", "r²SCAN relaxation, 128 runs (163 atoms): 107 to 753 s each on 16 vCPUs (AMD EPYC, Intel Xeon).", "HSE06 single point, 4 runs (163 atoms): 547 to 902 s each on 16 vCPUs (AMD EPYC, Intel Xeon)."]}